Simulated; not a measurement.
{"formula": "CuPtTaO6", "space_group": "P4_2nm", "property": "effective masses", "method": {"name": "r²SCAN without spin–orbit coupling or phonons, as the bare bands' conductivity masses, averaged over each edge's carriers at 300 K", "program": "The DFT code and BoltzTraP2 26.3.1"}, "notes": ["A carrier's mass is the harmonic mean over directions.", "The distance to the next band is the least at one k-point, among the states within 0.1 eV of the edge.", "The masses are averaged over magnetic domains.", "The moments are held in their order, which a real crystal may have lost at 300 K. Another order, even of nearly the same energy, can halve or double a heavy mass.", "Values are capped at 50 mₑ. A heavier mass is only rough, and the interpolation's noise can make it far too light.", "The remaining notes are on the crystal's structure and ground state.", "r²SCAN binds monovalent Cu in oxides too weakly against divalent Cu and the metal, by about 0.1 eV for each Cu atom in our test against measurement. So it makes Cu₂O unstable against CuO and Cu, though the real one is stable.", "r²SCAN can choose the wrong magnetic order, or give one to a crystal that really has none."], "caution": "Some of these results are doubtful; see the notes after them.", "structure": {"cell": {"a": 4.608, "c": 9.173}, "sites": [["Cu", "2a", 0, 0, 0], ["Pt", "2a", 0, 0, 0.3348], ["Ta", "2a", 0, 0, 0.668], ["O", "4c", 0.1974, 0.1974, 0.5046], ["O", "4c", 0.1934, 0.1934, 0.1672], ["O", "4c", 0.1973, 0.1973, 0.8299]], "relaxed_in": "r²SCAN", "starting_structure": "a calculated one from the Alexandria database"}, "values": {"electron_mass_mₑ": 6.1, "electron_masses_by_direction_mₑ": {"in the ab plane": 7.6, "along c": 4.3}, "electron_density_of_states_mass_mₑ": 5.9, "effective_density_of_conduction_states_at_300_K_per_cm3": 3.6e+20, "distance_to_the_next_conduction_band_of_its_spin_eV": 0.0, "hole_mass_mₑ": 3.8, "hole_masses_by_direction_mₑ": {"in the ab plane": 2.6, "along c": "over 50"}, "hole_density_of_states_mass_mₑ": 6.6, "effective_density_of_valence_states_at_300_K_per_cm3": 4.2e+20, "distance_to_the_next_valence_band_of_its_spin_eV": 0.0}, "ground_state": {"method": "r²SCAN", "program": "dft", "energy_above_hull_meV_per_atom": 50, "magnetic_order": "antiferromagnetic"}, "notes_on_the_results": {"notes": ["Holes: 2.57 mₑ in the ab plane and 67 along c, with a harmonic mean of 3.79. Their density-of-states mass, with all bands and valleys, is 6.58 mₑ. At the edge's own wavevector, the next band of its spin lies 0.01 eV lower. Among the states within 0.1 eV of the edge, that vertical distance falls to zero.", "The gap of these bands, 0.32 eV, is well under HSE06's, 1.48, but HSE06 can overstate the gaps of such compounds, so either may be the nearer.", "The magnetic cell is twice as large as the crystal's primitive cell. That folds the bands, so the next band can be the same one, brought from another wavevector.", "The remaining notes are on the crystal's structure and ground state.", "The ground state's band edges weren't searched for again with spin–orbit coupling, so its gap with that may be too wide.", "Without a U, the gap in r²SCAN of a compound with moments on an open d shell can be several times too narrow."], "on_the_method": {"known_error": "We have no test on magnets or on bands as narrow as its electrons' and holes', whose masses depend strongly on the functional, and whose real carriers often hop as small polarons."}}, "run_times": {"this_property": ["r²SCAN single point with band energies, 8 runs (36 atoms, 256 k-points, spin-polarised): from 91 s (bands at 1 k-point) to 8.8 min (bands at 48 k-points) on 16 vCPUs, summing to 43 min.", "BoltzTraP2, band interpolation and Boltzmann transport (36 atoms, 20 bands, 534 irreducible k-points): 8 s on 4 vCPUs (Intel Xeon).", "Together these used 11 vCPU-hours."]}}